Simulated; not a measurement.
{"formula": "AgScZrS4", "space_group": "Imma", "property": "electronic permittivity and Born charges", "method": {"name": "HSE06 perturbation theory, with the ions held, on the structure from r²SCAN", "program": "dft", "known_error": "In our tests of HSE06 on 19 crystals without moments, the electronic permittivity was typically 2% from the measured one, and at worst 35% too low."}, "notes": ["The indices and the reflectance, at normal incidence, hold well below the gap and above the vibrations, and the polarisability is by Clausius and Mossotti's relation. A single permittivity is a mean over directions, and the single index and the reflectance follow from the mean electronic permittivity. The principal indices are listed lowest first, and the birefringence is their spread.", "Tensors have x along a and y in the plane of a and b, and a Born tensor is that of the atom at its site's listed position, with a row for each direction of the field. An element's sites are numbered in the structure's order.", "The structure's stability wasn't tested in HSE06.", "The remaining notes are on the crystal's structure and ground state.", "r²SCAN puts Cu's and Ag's filled d levels too high, so such a compound's gap is typically 0.6 to 1.1 eV too narrow, and can close."], "caution": "Some of these results are doubtful; see the notes after them.", "values": {"electronic_permittivity": 7.09, "refractive_index": 2.66, "principal_refractive_indices": [2.617, 2.668, 2.703], "birefringence": 0.086, "reflectance_below_the_gap": 0.206, "electronic_polarisability_Å3_per_formula_unit": 24.7, "electronic_permittivity_tensor": [[7.3, 0, 0], [0, 6.85, 0], [0, 0, 7.12]], "born_charges_e": [{"site": "Ag", "mean": 1.11, "tensor": [[1.07, 0, 0], [0, 1.13, 0], [0, 0, 1.12]]}, {"site": "Sc", "mean": 3.59, "tensor": [[2.93, 0, 0], [0, 4.33, 1.47], [0, 1.81, 3.49]]}, {"site": "Zr", "mean": 5.43, "tensor": [[6.86, 0, 1.34], [0, 3.9, 0], [1.04, 0, 5.54]]}, {"site": "S1", "mean": -2.59, "tensor": [[-3.3, 0, 0], [0, -2.35, -0.4], [0, -0.22, -2.11]]}, {"site": "S2", "mean": -2.48, "tensor": [[-2.13, 0, -0.32], [0, -2.34, 0], [-0.5, 0, -2.96]]}]}, "structure": {"cell": {"a": 7.589, "b": 7.593, "c": 10.738}, "sites": [["Ag", "4e", 0, 0.25, 0.6203], ["Sc", "4a", 0, 0, 0], ["Zr", "4c", 0.25, 0.25, 0.25], ["S", "8h", 0, 0.019, 0.2426], ["S", "8i", 0.2299, 0.25, 0.0121]], "relaxed_in": "r²SCAN", "starting_structure": "a calculated one from the Alexandria database"}, "ground_state": {"method": "r²SCAN", "program": "dft", "energy_above_hull_meV_per_atom": 0, "magnetic_order": "none"}, "notes_on_the_results": {"notes": ["The DFT code puts the error of ε∞ from its k-points at 0.098, or 1.4% of its mean, which is within the 5% that we allow.", "Where the gap without exact exchange is narrow or closed, as it is here, HSE06's electronic permittivity can be far off."]}, "run_times": {"this_property": ["HSE06 single point (14 atoms, 3×3×3 k-mesh): 15 s on 16 vCPUs (AMD EPYC).", "HSE06 DFPT permittivity and Born charges with their ground state (14 atoms, 3×3×3 k-mesh, 6×6×6 k-mesh for the field's response in a reduced basis, 2×2×2 k-mesh for the exact exchange in that response): 17 min on 32 vCPUs (AMD EPYC).", "Together these used 9.3 vCPU-hours."]}}